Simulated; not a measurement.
{"formula": "RuGa3", "space_group": "P4_2/mnm", "property": "point defect", "of": {"defect": "Ge on Ga's site", "site": ["Ga", "8j", 0.3455, 0.3455, 0.2655]}, "method": {"name": "HSE06 supercell at one k-point, with the atoms held where r²SCAN left them after a search in PBEsol, and corrected for its size", "program": "VASP 6.6.1, with our DFT code for the band gap and the permittivities, and pydefect 0.10.1 for the correction", "known_error": "Twenty donors' levels were 0.13 eV from measured ones on average, but the eight deeper than 0.1 eV were 0.3 off and the worst 1.2."}, "notes": ["Charges from +1 to −1 were calculated, in a supercell of 64 atoms whose images lie 11.3 Å apart. There, at one mean-value k-point, away from Γ, VASP relaxed twelve defect structures with PBEsol, and then, with r²SCAN, the best at each charge that the defect held. A relaxation stops, often at its first step in the second functional, once it is predicted to gain under 4 meV more in the first or 8 meV in the second, and that gain is counted. One that runs out of steps may have up to 50 meV left. The size correction (after Kumagai and Oba) uses a static permittivity of 31 to 40 by axis. Of two sites it is on the one that is lowest at a charge of +1, by 0.11 eV in PBEsol. Its other charges were started only there, and on another site its levels may differ.", "Only the nearest neighbours are listed, so longer bonds may be left out.", "A shallow level's depth isn't the hybrid's own, since the model takes its mass and permittivity from the study in r²SCAN.", "The remaining notes are on the crystal's structure and ground state.", "In an intermetallic compound, boride, carbide or silicide of a transition metal, the gap in r²SCAN can be too wide as well as too narrow."], "caution": "Some of these results are doubtful; see the notes after them.", "structure": {"cell": {"a": 6.461, "c": 6.727}, "sites": [["Ru", "4f", 0.1598, 0.1598, 0], ["Ga", "4c", 0, 0.5, 0], ["Ga", "8j", 0.3455, 0.3455, 0.2655]], "relaxed_in": "r²SCAN", "starting_structure": "a measured one from the Crystallography Open Database"}, "values": {"host_band_gap_eV": 0.8, "stable_charges": [1, 0], "further_charges_may_be_stable": true, "transition_levels": [{"charges": "+1/0", "above_valence_band_eV": 0.8, "below_conduction_band_eV": 0.0, "kind": "shallow donor"}]}, "ground_state": {"method": "r²SCAN", "program": "our DFT code", "energy_above_hull_meV_per_atom": 0, "magnetic_order": "none"}, "notes_on_the_results": {"notes": ["VASP then ran HSE06 on three of the defect's structures and on the perfect cell, with the atoms held. Those are the states that were stable in r²SCAN or might become so, and the hybrid hasn't tested any other charge. The valence-band top is the perfect cell's highest level, moved by r²SCAN's step from its k-point to the true top, and the gap of 0.8 eV is HSE06's by our DFT code.", "As the Fermi level rises through the gap, the defect's charge goes from +1 to 0. (+1/0) is shallow: no deeper state of its electron was found, and a hydrogen-like model with a calculated band mass of 0.72 free-electron masses binds it by under 0.01 eV. No negative state was found to be stable in the gap (though the crossing (+1/−1) lies only 0.03 eV inside the conduction band).", "Counting from the valence-band top, the study from r²SCAN's energies, in the same gap, has (+1/0) shallow, under 0.01 eV from the conduction-band bottom by a hydrogen-like model.", "At a charge of +1, it has 3 Ru at 2.42 to 2.52 Å and 3 Ga at 2.84 to 2.94 Å, where Ga had 3 Ru at 2.46 to 2.57 Å and 3 Ga at 2.82 to 2.91 Å.", "This method can miss carriers that trap themselves on low-spin Co in its oxides, so it may miss one on Ru here, and a shallow level may in truth be deep. At a charge of −1 the extra electrons spread widely from each of the search's usual starting structures that settled in PBEsol, whose conduction band lies too low. A DX centre isn't ruled out."]}, "run_times": {"this_property": ["Our DFT code, r²SCAN single point (16 atoms, 36 k-points): 17 s on 4 vCPUs (Intel Xeon).", "Our DFT code, HSE06 single point with band energies (16 atoms, 54 k-points, bands at 5 k-points): 3.5 min on 16 vCPUs (Intel Xeon).", "Our DFT code, r²SCAN single point with band energies (16 atoms, 5×5×5 k-mesh, bands at 4 k-points): 21 s on 4 vCPUs (Intel Xeon Platinum 8259CL).", "Our DFT code, r²SCAN DFPT Γ-point phonons, permittivity and Born charges with their ground state (16 atoms, 5×5×5 k-mesh, further k-points of its own for the field's response): 2.9 min on 16 vCPUs (AMD EPYC).", "pydefect, finite-size charge corrections, 13 runs: 2 to 3 s each on 4 vCPUs, summing to 35 s.", "Its runs, timed or not, include those on the perfect crystal, and the semilocal search for the defect's structures."]}}